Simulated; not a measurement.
{"series": "The ions of BH₃₋ₙ(OiPr)ₙ, in the gas", "what_changes": "the number of H ligands that OiPr replaces, n", "about": "These values are gathered from the members' own records, and the series may have further members that aren't given here. A pair of members is compared in the methods that have both. The methods disagree on it if two put it in opposite orders, each by more than any stated margin, and it's otherwise too close to tell if one is within that margin. Signs are counted likewise. A percentage is null where the mean size is within the margin. Agreement between methods doesn't show that they're right.", "quantities": [{"quantity": "the vertical ionisation energy, in eV", "methods_and_checks": ["Single points in PySCF, in a triple-zeta basis with diffuse functions (quadruple zeta for CCSD(T)), on ωB97X-D3(BJ) structures, with a shared spin–orbit shift and, unless the value is vertical, zero-point energy. A member may never have been made. The check that follows covers only the members that are marked as within it. On 58 measured vertical ionisation energies of main-group molecules (all closed-shell, and mostly halides, hydrides and organics), ωB97M-V is off by a mean of 0.14 eV (1.3%), which passes the limit of 3% that was set beforehand, as do its trends."], "members": [{"member": "BH3", "note": "It's within the check.", "ωB97M-V": 13.18, "PBE0-D3(BJ)": 13.02, "r²SCAN-D4": 12.94, "B2GP-PLYP-D3(BJ)": 13.15, "CCSD(T)": 13.29}, {"member": "BH2(OiPr)", "ωB97M-V": 11.0, "PBE0-D3(BJ)": 10.75, "r²SCAN-D4": 10.5, "B2GP-PLYP-D3(BJ)": 11.16, "CCSD(T)": 11.24}, {"member": "B(OiPr)3", "ωB97M-V": 9.95, "PBE0-D3(BJ)": 9.49, "r²SCAN-D4": 9.08, "B2GP-PLYP-D3(BJ)": 9.91}], "agreement": {"margin": 0.05, "all methods": {"on_each_member's_sign": {"agree": 3, "disagree": 0}, "on_each_pair's_order": {"agree": 3, "disagree": 0}}, "PBE0-D3(BJ) against ωB97M-V": {"on_each_member's_sign": {"agree": 3, "disagree": 0}, "on_each_pair's_order": {"agree": 3, "disagree": 0}, "mean_difference": -0.29, "mean_absolute_difference_as_percent_of_the_mean_size": 2.5, "mean_absolute_difference_in_changes_between_members_as_percent_of_their_mean_size": 9.3}, "r²SCAN-D4 against ωB97M-V": {"on_each_member's_sign": {"agree": 3, "disagree": 0}, "on_each_pair's_order": {"agree": 3, "disagree": 0}, "mean_difference": -0.537, "mean_absolute_difference_as_percent_of_the_mean_size": 4.7, "mean_absolute_difference_in_changes_between_members_as_percent_of_their_mean_size": 19.5}, "B2GP-PLYP-D3(BJ) against ωB97M-V": {"on_each_member's_sign": {"agree": 3, "disagree": 0}, "on_each_pair's_order": {"agree": 3, "disagree": 0}, "mean_difference": 0.03, "mean_absolute_difference_as_percent_of_the_mean_size": 0.7, "mean_absolute_difference_in_changes_between_members_as_percent_of_their_mean_size": 6.2}, "CCSD(T) against ωB97M-V": {"on_each_member's_sign": {"agree": 2, "disagree": 0}, "on_each_pair's_order": {"agree": 1, "disagree": 0}, "mean_difference": 0.175, "mean_absolute_difference_as_percent_of_the_mean_size": 1.4, "mean_absolute_difference_in_changes_between_members_as_percent_of_their_mean_size": 6.0}}}, {"quantity": "the adiabatic ionisation energy, in eV", "methods_and_checks": ["Single points in PySCF, in a triple-zeta basis with diffuse functions (quadruple zeta for CCSD(T)), on ωB97X-D3(BJ) structures, with a shared spin–orbit shift and, unless the value is vertical, zero-point energy. A member may never have been made. Each ion has the lowest form that any start reached. Other isomers weren't searched for, and may lie lower. The check that follows covers only the members that are marked as within it. On 34 measured adiabatic ionisation energies of main-group molecules (mostly small hydrides, halides and alkyls, and none of Ga, In, Sn or Zn), ωB97M-V is off by a mean of 0.16 eV (1.6%), which passes the limit of 3% that was set beforehand, as do its trends."], "members": [{"member": "BH3", "note": "It's within the check.", "ωB97M-V": 11.87, "PBE0-D3(BJ)": 11.75, "r²SCAN-D4": 11.71, "B2GP-PLYP-D3(BJ)": 11.86, "CCSD(T)": 11.98}, {"member": "BH2(OiPr)", "ωB97M-V": 9.96, "PBE0-D3(BJ)": 9.74, "r²SCAN-D4": 9.54, "B2GP-PLYP-D3(BJ)": 10.04, "CCSD(T)": 10.18}, {"member": "B(OiPr)3", "note": "B(OiPr)3⁺ has 1 stretched or broken C–H bond (2.23 Å) and 1 new O–H contact at a bonding distance (0.98 Å). So this value isn't comparable with an intact ion's.", "ωB97M-V": 8.8, "PBE0-D3(BJ)": 8.6, "r²SCAN-D4": 8.54, "B2GP-PLYP-D3(BJ)": 8.77}], "agreement": {"margin": 0.05, "all methods": {"on_each_member's_sign": {"agree": 3, "disagree": 0}, "on_each_pair's_order": {"agree": 3, "disagree": 0}}, "PBE0-D3(BJ) against ωB97M-V": {"on_each_member's_sign": {"agree": 3, "disagree": 0}, "on_each_pair's_order": {"agree": 3, "disagree": 0}, "mean_difference": -0.18, "mean_absolute_difference_as_percent_of_the_mean_size": 1.8, "mean_absolute_difference_in_changes_between_members_as_percent_of_their_mean_size": 3.3}, "r²SCAN-D4 against ωB97M-V": {"on_each_member's_sign": {"agree": 3, "disagree": 0}, "on_each_pair's_order": {"agree": 3, "disagree": 0}, "mean_difference": -0.28, "mean_absolute_difference_as_percent_of_the_mean_size": 2.7, "mean_absolute_difference_in_changes_between_members_as_percent_of_their_mean_size": 8.5}, "B2GP-PLYP-D3(BJ) against ωB97M-V": {"on_each_member's_sign": {"agree": 3, "disagree": 0}, "on_each_pair's_order": {"agree": 3, "disagree": 0}, "mean_difference": 0.0133, "mean_absolute_difference_as_percent_of_the_mean_size": 0.4, "mean_absolute_difference_in_changes_between_members_as_percent_of_their_mean_size": 3.6}, "CCSD(T) against ωB97M-V": {"on_each_member's_sign": {"agree": 2, "disagree": 0}, "on_each_pair's_order": {"agree": 1, "disagree": 0}, "mean_difference": 0.165, "mean_absolute_difference_as_percent_of_the_mean_size": 1.5, "mean_absolute_difference_in_changes_between_members_as_percent_of_their_mean_size": 5.8}}}, {"quantity": "the peak of the total cross section for ionisation by electrons, in Å²", "methods_and_checks": ["The binary-encounter-Bethe (BEB) model, on PySCF's Hartree–Fock orbitals with its threshold moved to DFT's ionisation energy, or on G₀W₀'s levels from ωB97X-D3(BJ). Both have core potentials beyond Ne. On 13 measured peak cross sections of main-group molecules (etchants, CO2 and halides of Si, Ga, Ge and Sn), BEB on Hartree–Fock's levels is off by a mean of 1.54 Å² (20.6%), and it misses the limits that were set beforehand (20% in values, 50% in their differences, and 85% of those with the right sign). On those 13, BEB on G₀W₀'s levels is off by 22.7%, and misses the limits too. On 7 more (alcohols, oxides of nitrogen and C2H2), which are too few to judge, the two are off by 12.5% and 20.6%, or 16.1% and 19.5% with a rough value for SiMe4."], "members": [{"member": "BH3", "BEB on Hartree–Fock's levels": 3.24, "BEB on G₀W₀'s levels": 3.23}, {"member": "BH2(OiPr)", "BEB on Hartree–Fock's levels": 11.5, "BEB on G₀W₀'s levels": 12.6}, {"member": "B(OiPr)3", "BEB on Hartree–Fock's levels": 29.2, "BEB on G₀W₀'s levels": 32.9}], "agreement": {"BEB on G₀W₀'s levels against BEB on Hartree–Fock's levels": {"on_each_member's_sign": {"agree": 3, "disagree": 0}, "on_each_pair's_order": {"agree": 3, "disagree": 0}, "mean_difference": 1.6, "mean_absolute_difference_as_percent_of_the_mean_size": 10.9, "mean_absolute_difference_in_changes_between_members_as_percent_of_their_mean_size": 14.3}}}, {"quantity": "the mean static electronic polarisability, in Å³", "methods_and_checks": ["ωB97M-V without its VV10 term, in PySCF, with all electrons in x2c-TZVPPall and diffuse functions. The polarisability is the electronic part alone, from the dipole in small static fields. The check that follows covers only the members that are marked as within it. On 16 measured polarisabilities (of hydrides, halides, three metallocenes and OsO4), ωB97M-V is off by a mean of 0.31 Å³ (3.6%), which passes the limit of 6% that was set beforehand, as do its trends."], "members": [{"member": "BH3", "ωB97M-V": 2.6}, {"member": "BH2(OiPr)", "ωB97M-V": 8.76}, {"member": "B(OiPr)3", "ωB97M-V": 20.7}]}]}